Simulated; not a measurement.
{"formula": "Pd3Ag2Se2", "space_group": "C2/m", "property": "optical response and colour of a metal", "method": {"name": "r²SCAN", "program": "dft", "known_error": "In our tests on 21 metals, its reflectance near 633 nm missed the measured one by 4 percentage points in the median, but by 19 to 28 in copper, TiN and AuAl₂, and in an earlier test by 38 in VN."}, "notes": ["The spectrum is that of independent particles, without local fields or spin–orbit coupling. The free electrons' damping isn't calculated, but taken as 0.1 eV. The transitions between bands are smeared by 0.1 eV, and their lifetimes, which would smooth peaks and dips, are left out.", "A reflectance is a flat surface's at normal incidence, and the colour is that of its mirror reflection in daylight. They and ε are means over polarisations. The film is free-standing and has that mean ε, and the sunlight is AM1.5G. The sphere is far smaller than the wavelength, and a value for a range is a mean over photon energy.", "r²SCAN puts the filled d bands of Ag too high, so any transitions from them begin too low, in a true metal by some tenths of an eV.", "The lowest plasmon is taken as the first energy at which ε₁ rises through zero with an ε₂ under 2, or under 5 if that zero is sharp. The strongest peak of energy loss can lie far higher. Over 8 eV ε₁ often grazes zero, so the plasmon can be many eV wide, and another zero could have counted. Its energy hasn't been tested against measurement."], "values": {"unscreened_plasma_energy_of_free_electrons_eV": 3.14, "least_unscreened_plasma_energy_over_polarisations_eV": 2.43, "polarisation_of_plasmon_and_onset": "in the direction in which the crystal conducts best", "lowest_plasmon_eV": 12.64, "interband_onset_eV": null, "reflectance_percent": {"450 nm": 40, "550 nm": 48, "633 nm": 52, "650 nm": 52}, "permittivity_at_633_nm": {"ε1": -1.9, "ε2": 14}, "interband_ε2": {"0.5 eV": 55, "0.75 eV": 38, "1 eV": 32, "1.25 eV": 26, "1.5 eV": 20, "2 eV": 13, "3 eV": 8.9, "5 eV": 6.2}, "plasmonic_quality_−ε1/ε2_at_633_nm": 0.14, "colour_CIELAB": {"L*": 75, "a*": 3, "b*": 9, "C*": 10}, "sunlight_absorbed_by_an_opaque_piece_percent": 47, "daylight_through_a_10_nm_film_percent": 37, "width_of_hyperbolic_range_eV": 0.0, "absorption_of_a_small_sphere_in_water_um2_per_um3": {"400 to 700 nm": 21, "700 to 1350 nm": 6.3}, "mean_interband_ε2_from_800_to_2500_nm": 32}, "structure": {"cell": {"a": 11, "b": 3.617, "c": 6.812, "beta": 113.91}, "sites": [["Pd", "2a", 0, 0, 0], ["Pd", "4i", 0.1354, 0, 0.4532], ["Ag", "4i", 0.4143, 0, 0.2739], ["Se", "4i", 0.3292, 0, 0.8121]], "relaxed_in": "r²SCAN", "starting_structure": "a calculated one from the Alexandria database"}, "ground_state": {"method": "r²SCAN", "program": "dft", "energy_above_hull_meV_per_atom": 101, "magnetic_order": "none"}, "notes_on_the_results": {"notes": ["The free electrons' plasma energy is 3.14 eV (3.6 at 48° from a, 3.3 along b and 2.4 at 24° from c). The plasmon is given for light polarised in the direction in which the crystal conducts best. That polarisation's ε₁ first rises through zero at 3.04 eV, but with an ε₂ of 7.9 that is too damped to count as a plasmon. The lowest zero that is sharp, or has little loss, is the plasmon at 12.64 eV.", "For light polarised in the direction in which the crystal conducts best, the ε₂ of the transitions between bands is already over 1 at 0.3 eV, the lowest energy that is looked at, so no onset is given. A clear window, in which it stays under 1 just above the plasmon, is looked for only where the plasmon lies under 5 eV.", "At 633 nm, by axis, ε is −10 + 14i at 40° from a, 0.06 + 12i along b and 4.4 + 16i at 16° from c. Depending on the polarisation, the reflectance runs from 45 to 65%, a contrast of 21 points by the unrounded values.", "The absorption of a small sphere of it in water has no strong, clear peak between 0.5 and 5 eV, but rises to 61 μm² per μm³ by 5 eV. The sphere's plasmon needs ε₁ near −3.5 and a small ε₂.", "From 0.59 eV to 3.12 eV, ε₁ is negative for one polarisation and positive for another, and that is the widest of several such stretches. But to count as hyperbolic it has to be larger in size than ε₂ in both, and no such range is 0.05 eV wide. Within that stretch it comes nearest at 1.40 eV, where ε is −18 + 34i at 51° from a and 8.2 + 17i at 28° from c."]}, "run_times": {"this_property": ["r²SCAN single point with independent-particle optics (7 atoms, 525 k-points, 115 bands, k·p interpolation between the k-points): 2.7 min on 4 vCPUs (Intel Xeon)."]}}